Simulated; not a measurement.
{"formula": "Mn4Zn5", "space_group": "I4/mmm", "property": "relaxed structure and formation energy", "method": {"name": "r²SCAN", "program": "dft", "known_error": "On magnetic metals in our tests, it missed measured formation enthalpies by 0.08 eV per atom and volumes by 2% on average. Its competing phases and elements may have used any of our builds. Put on one zero, their energies agreed within 0.13 meV per atom in nine of ten, but about one magnetic run in fifty ended in another state."}, "notes": ["A learned potential took the relaxation's first steps, and DFT finished it. No distortion of lower symmetry was looked for, except any that an order of spins or orbitals brings, so the crystal may be unstable against one.", "The hull is built from a list of measured and predicted phases of these elements, in the same method. Most of those were relaxed by a learned potential and then loosely by DFT, which in a few left the potential's cell as it was.", "In our tests the cohesive energies of 22 transition metals missed by 0.4 eV per atom on average, and a compound carries its elements' errors in proportion.", "The states at the Fermi level are averaged over about 0.1 eV.", "A label such as Zn1 counts that element's sites, in the structure's order.", "The formation energy is relative to antiferromagnetic δ-Mn (lower in r²SCAN than its usual form) and hcp Zn.", "Our list of phases has no other structure of this formula, so none was compared.", "r²SCAN can give a metal moments that are too large, or that the real one lacks, and can choose the wrong order.", "r²SCAN's large moments on Mn made several metals' volumes over 5% too large in our tests."], "values": {"formation_energy_eV_per_atom": -0.089, "energy_above_hull_meV_per_atom": 20, "cohesive_energy_eV_per_atom": 2.34, "band_gap_eV": 0.0, "states_at_fermi_level_per_eV_per_atom": 0.4, "unenhanced_sommerfeld_coefficient_mJ_per_K2_per_mol_of_atoms": 0.93, "density_g_per_cm3": 7.16, "volume_Å3_per_atom": 14.09, "magnetic_order": "antiferromagnetic", "kind_of_order_is_decided_in_this_method": true, "net_moment_μB_per_formula_unit": 0.0, "dimensions_of_bonding": 3, "is_polar": false, "nearest_neighbours_Å": {"Mn–Zn": 2.69, "Zn–Zn": 2.69}, "neighbours": {"Mn": "7 Zn (1 at 2.69, 4 at 2.70 and 2 at 2.73 Å) and 5 Mn (4 at 2.73 and 1 at 2.75 Å) [cuboctahedron]", "Zn1": "4 Mn at 2.69 Å and 8 Zn at 2.70 Å [cuboctahedron]", "Zn2": "6 Zn (2 at 2.69, 2 at 2.70 and 2 at 2.73 Å) and 6 Mn (4 at 2.70 and 2 at 2.73 Å) [cuboctahedron]"}, "lowest_mixture_of_other_formulas": [{"formula": "MnZn", "space_group": "Pm-3m", "share_of_atoms": 0.667, "formation_energy_eV_per_atom": -0.111, "structure_is_from": "the Materials Project"}, {"formula": "MnZn2", "space_group": "P6_3/mmc", "share_of_atoms": 0.333, "formation_energy_eV_per_atom": -0.105, "structure_is_by_analogy": true}], "energy_above_that_mixture_meV_per_atom": 20}, "structure": {"cell": {"a": 8.143, "c": 3.826}, "sites": [["Mn", "8i", 0.331, 0, 0], ["Zn", "2a", 0, 0, 0], ["Zn", "8h", 0.3348, 0.3348, 0]], "relaxed_in": "r²SCAN", "before_relaxation": {"source": "a calculated one from the Alexandria database", "space_group": "I4/mmm", "cell": {"a": 8.052, "c": 3.803}, "sites": [["Mn", "8i", 0.3349, 0, 0], ["Zn", "2a", 0, 0, 0], ["Zn", "8h", 0.3309, 0.3309, 0]]}}, "run_times": {"relaxation_and_ground_state": ["The learned potential PET-OMat, first guess at the structure, which DFT may not use (9 atoms): 9 s on 4 vCPUs (Intel Xeon).", "r²SCAN single point, 6 runs (9 atoms, spin-polarised): from 9 s (81 k-points) to 28 s (648 k-points) on 4 vCPUs (AMD EPYC), summing to 1.9 min.", "r²SCAN single point, 10 runs (spin-polarised): from 8 s to 18 s (both of those: 18 atoms, 180 k-points, light settings) on 16 vCPUs, summing to 1.9 min.", "r²SCAN relaxation, 4 runs (spin-polarised): from 11 s (9 atoms, 320 k-points, 6 steps) to 26 s (18 atoms, 160 k-points, 9 steps) on 16 vCPUs (AMD EPYC), summing to 64 s.", "r²SCAN single point with band energies (9 atoms, 648 k-points, bands at 259 k-points, spin-polarised): 16 s on 16 vCPUs (AMD EPYC).", "Together these used 61 vCPU-minutes."]}}